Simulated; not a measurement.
{"formula": "LaZn10Al2", "space_group": "Fmmm", "property": "orbital make-up of the electronic states", "method": {"name": "r²SCAN, with Löwdin's projections of the states", "program": "our DFT code", "known_error": "In our tests on 61 crystals, our DFT code and VASP agreed within 0.05 eV on a centre and 1 point on a share nine times in ten, but another choice of orbitals often changes a share by 10 to 60% of itself, and typically moves a centre by 0.1 eV, or by 0.3 for an early metal's d and 0.7 for a metal's p."}, "notes": ["Our DFT code projects the states on free atoms' orbitals, made orthogonal by Löwdin's method, and our own script averages over energy, so counts and shares are approximate.", "A shell's centre is the mean energy of the middle 80% of its filled states, over all its element's atoms, and its marks are the means around their 10% and 90% points. Its count includes its share of the bonds, so a formally empty shell has one too.", "In our tests against measurement (in arXiv:1505.05245 and arXiv:2007.11150), r²SCAN put the d states of Zn and Cd 1.6 to 3.2 eV too high.", "Energies are from the Fermi level, and states are counted down to −12 eV, or −17 for La 5d, Zn 3d and Al 3p. A shell may have gaps between its marks, so its centre is a mean and needn't be a level. Weight in a distant band can pull a mark far out, and the centre too.", "Densities of states are of both spins, and are converged to about 5%, except beside narrow peaks and in dips. Those at the Fermi level are averaged over about 0.1 eV, so beside a steep edge they take in its tail.", "The d shell of La is wide enough to take in part of the neighbours' states, so its weight in the filled states and at the Fermi level can be too high.", "The f shell of La is empty in the free atom, so its count is mixed in from other states, and its weight in the filled states and at the Fermi level depends much on the projection."], "caution": "Some of these results are doubtful; see the notes after them.", "structure": {"cell": {"a": 5.299, "b": 12.559, "c": 12.57}, "sites": [["La", "4a", 0, 0, 0], ["Zn", "8d", 0.25, 0, 0.25], ["Zn", "16m", 0, 0.1107, 0.3859], ["Zn", "16m", 0, 0.1782, 0.1792], ["Al", "8e", 0.25, 0.25, 0]], "relaxed_in": "r²SCAN", "starting_structure": "a calculated one from the Alexandria database"}, "values": {"filled_shells": {"La 5d": {"electrons_per_atom": 3.3, "centre_eV": -2.43, "lower_mark_eV": -6.9, "upper_mark_eV": -0.6}, "La 4f": {"electrons_per_atom": 0.2, "centre_eV": -1.71, "lower_mark_eV": -6.1, "upper_mark_eV": -0.1}, "Zn 3d": {"electrons_per_atom": 10.0, "centre_eV": -7.88, "lower_mark_eV": -8.5, "upper_mark_eV": -7.4}, "Al 3p": {"electrons_per_atom": 3.1, "centre_eV": -4.19, "lower_mark_eV": -8.5, "upper_mark_eV": -1.1}}, "states_at_the_fermi_level_per_eV_per_atom": 0.26, "mean_states_per_eV_per_atom_in_ranges_from_the_fermi_level": {"−1.5 to 0 eV": 0.28, "−0.3 to 0 eV": 0.26, "0 to 0.3 eV": 0.23, "0 to 1.5 eV": 0.32}, "shares_at_the_fermi_level_percent": {"La 5d": 18, "Al 3p": 14, "La 4f": 4, "Zn 3d": 2, "the rest": 61}, "states_at_the_fermi_level_per_eV_per_atom_of_its_element": {"La 5d": 0.6, "La 4f": 0.13, "Zn 3d": 0.008, "Al 3p": 0.24}}, "ground_state": {"method": "r²SCAN", "program": "our DFT code", "energy_above_hull_meV_per_atom": 46, "magnetic_order": "none"}, "notes_on_the_results": {"notes": ["Within 1.5 eV of the Fermi level the density of states, per eV and atom and averaged over about 0.1 eV, is highest (0.45) at +1.40 eV. Within 1.5 eV of the Fermi level it is lowest (0.21) at −0.60 eV.", "The rest of the states lies in shells that aren't named, such as most elements' outer s, or in no orbital, as between the atoms. At the Fermi level it is so large that the named shells are a poor description. Most metals' empty p shells aren't projected on, so their neighbours' counts and shares take in part of that weight."]}, "run_times": {"this_property": ["Our DFT code, r²SCAN single point with density of states (13 atoms, 8×8×8 k-mesh, 15×15×15 k-mesh for the density of states): 55 s on 16 vCPUs (AMD EPYC)."]}}